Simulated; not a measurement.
{"property": "core-level binding energies and their shifts (XPS)", "surface": "α-cristobalite SiO₂(101) with 4.9 single silanols per nm²", "species": "What this step leaves on the surface.", "step": "Ligand's removal by a hydrogen atom, on α-cristobalite SiO₂(101) with 4.9 single silanols per nm²: first SiH(NMe₂)₃ binds at O–H and loses NMe₂ as HNMe₂; and in this step an H atom takes the grafted group's NMe₂, as HNMe₂", "equation": "O–SiH(NMe₂)₂* + H → O–SiH(NMe₂)* + HNMe₂", "notation": "A star marks what is bound to the surface. The atoms before a grafted atom count the surface's hydrogens that its ligands have taken, and it may be bonded to more. NMe₂ is dimethylamido.", "molecules": ["SiH(NMe₂)₃, tris(dimethylamino)silane (3DMAS)", "H, hydrogen atom", "HNMe₂, dimethylamine"], "structure_from": "r²SCAN+rVV10 in our DFT code relaxed it, after a search with a learned potential. In that functional the step's energy is +0.24 eV, where a negative one is downhill. That doesn't show that the step occurs, and the product may have lower forms.", "series": ["Core levels after a step on several surfaces: first SiH(NMe₂)₃ binds at X–H and loses NMe₂ as HNMe₂; and in this step an H atom takes the grafted group's NMe₂, as HNMe₂, changing the surface", "Core levels after a step on α-cristobalite SiO₂(101) with 4.9 single silanols per nm²: first SiHL₃ binds at O–H and loses L as HL; and in this step an H atom takes the grafted group's L, as HL, changing the ligand L", "Core levels after a step on α-cristobalite SiO₂(101) with 4.9 single silanols per nm²: first a precursor of Si binds at O–H and loses NMe₂ as HNMe₂; and in this step an H atom takes the grafted group's NMe₂, as HNMe₂, changing the rest of the precursor"], "slab": "The slab was cut from the bulk crystal, with two sheets of tetrahedra. Its lowest layers are held at the bulk's places, and their cut bonds are capped with H. Its top was annealed with the learned potential PET-MAD-S 1.6, and r²SCAN+rVV10 then chose among several forms. Here its cell has 64 O, 33 Si, 22 H, 2 C and N in all, on 1.63 nm², which makes 0.61 of the added species per nm².", "definition": "A binding energy is the energy that takes one electron out of that atom's core shell, with the other electrons relaxed and the nuclei held, as in the main line of an X-ray photoelectron spectrum (XPS). It counts from the clean face's vacuum level, with the substrate's own lines held where they are on the clean face, as spectra are aligned in practice. A measured spectrum counts from the sample's Fermi level, and so lies several eV lower, so it's the distances between the lines here, the substrate's included, that compare with one. A shift is this line less the other, so that a positive one is a higher binding energy. Its initial-state part is the change in the depth of the shell's Kohn–Sham level without a hole, and its final-state part is the rest, which is negative where the hole is better screened. Satellites, multiplets and vibrations are left out.", "method": "Plane-wave PAW DFT in VASP 6.6.1, in r²SCAN, HSE06 and PBEsol, all on that one structure, with a cutoff of 450 eV, real-space projectors, Gaussian smearing of 0.05 eV, the Γ point, and the Coulomb kernel cut off across the vacuum. The PAW files are O, Si_GW, H, C and N_GW. Each energy is the difference of two self-consistent total energies, with and without the hole (ΔSCF). The hole is spherical and has no spin, and the rest of the core is frozen. The runs are spin-polarised, with the total moment held at 1 μB. The electron leaves the slab. Our own classical correction turns the thin slab, with a hole in every cell, into a thick solid with one hole. It treats the hole as a charge in a layered dielectric (after Komsa and Pasquarello, Phys. Rev. Lett. 110, 095505, 2013), whose permittivity is the slab's own answer to a field in r²SCAN. With a hole the bands' fillings are held, with few or no empty bands, so VASP's warnings of too few bands and of their order are expected. The energy is minimised until a step gains under 3 meV, or for at most 21 steps (twice, if those still gain over 30), in PBEsol from the ground state's orbitals, and then in each other functional from the last one's. That aims at the state which grows out of the ground state, though where the hole pulls an empty level down, electrons can drift into it. Charges are Bader's, from critic2, and count the hole's own. They're only a rough guide to a shift, since a hole makes its atom's basin swell, and the border between two atoms of one element moves easily. So a species' gain of Bader electrons overstates what the hole draws from the slab, most of all where its atom is bonded to the surface. A bond here is a distance within about 0.4 Å of the sum of two covalent radii. For H that is 0.3 Å, so a line's fragment may be named without an H that bridges to the surface.", "scale": "The calculation gives only differences, so each functional is made to match one measured line of each element, which no shift depends on: Si 2p3/2 at 107.1 eV in SiH4 gas (our estimate from the 107.3 eV that Ozaki et al., 2016 give for Si 2p, which we take for the doublet's centre); N 1s at 405.52 eV in NH3 gas (as given by Jana and Herbert, 2023); C 1s at 290.84 eV in CH4 gas (as given by Wang and Chong, 2025); O 1s at 539.9 eV in H2O gas (as given by Ozaki et al., 2016).", "known_errors": "Our lab check was on OH, water and small molecules on oxides, half of them on TiO₂. r²SCAN missed 14 measured shifts between two lines of one element in one sample by 0.30 eV on average, or 11% of their mean size (HSE06 by 0.31 eV and PBEsol by 0.29 eV), and by 1.1 at most, and had the right sign in 14 of the 14 of 0.2 eV or more. It missed 4 distances between lines of unlike elements by 0.34 eV on average, or 0.16% (HSE06 by 0.26 eV and PBEsol by 0.53 eV), and by 0.5 at most. That met our own marks. It had no case like this one, with such a species on this sort of substrate, so these values' errors may be larger. On the molecules by which we chose the PAW files, r²SCAN's shifts differed on average from those of all-electron PySCF, whose whole core relaxes, by 0.18 eV for Si (7%; 6 molecules; 0.11 eV in the final-state part alone), 0.04 eV for N (1%; 8 molecules; 0.02 eV in the final-state part alone), 0.05 eV for C (1%; 10 molecules; 0.03 eV in the final-state part alone) and 0.03 eV for O (2%; 8 molecules; 0.05 eV in the final-state part alone). In tests on a few insulators and semiconductors, a line moved by 0.03 eV on average and 0.16 at most with the holes twice as far apart, at the same coverage (21 holes, in PBEsol); by 0.03 eV on average and 0.10 at most with a thicker slab (9 holes, in PBEsol); by 0.01 eV on average and 0.08 at most with a finer k-mesh (15 holes, in PBEsol); by 0.03 eV on average and 0.13 at most with a cutoff of 600 eV and exact projectors (9 holes, in r²SCAN). Between our thin slabs of one compound, the distance of the substrate's own lines from each other varies by up to about 0.4 eV (0.7 in SrTiO₃). No shift of a surface species from a free molecule was checked against measurements, and such a one also has the error of the face's vacuum level. The lines are for this coverage, and include the field of the species in the other cells. In three PBEsol tests outside metals, a quarter of the coverage moved a line by 0.14 to 0.37 eV, or 14 to 27% of the species' change to the vacuum level. A line also depends on its structure: bonds 0.02 Å shorter moved one molecule's Hf 4f by 0.22 eV.", "substrate": {"about": "Its own lines are of a hole on one atom near the clean slab's middle, which is only 4 Å under its outermost atoms, moved by their initial-state shifts to the mean of that element's atoms there.", "binding_energy_eV": {"Si 2p3/2": {"r²SCAN": 108.64, "HSE06": 108.69, "PBEsol": 108.4}, "O 1s": {"r²SCAN": 537.97, "HSE06": 537.95, "PBEsol": 537.94}}, "electronic_permittivity_in_the_slab's_middle_in_r²SCAN": 2.2, "change_of_the_vacuum_level_from_the_clean_face's_in_r²SCAN_eV": -0.58}, "lines": [{"line": "Si 2p3/2", "atom": "Si1", "which_is": "Si in C2H7NSi, bonded to H and N, and to O of the surface", "atoms_like_it_with_itself": 1, "bond_lengths_ang": {"H": [1.49], "N": [1.75], "surface O": [1.63]}, "height_over_the_clean_face's_outermost_heavy_atom_ang": 1.6, "binding_energy_eV": {"r²SCAN": 107.71, "HSE06": 107.77, "PBEsol": 107.61}, "shifts": [{"from": "the substrate's own line", "eV": {"r²SCAN": -0.94, "HSE06": -0.92, "PBEsol": -0.8}, "initial-state_part_in_r²SCAN_eV": -0.72, "final-state_part_in_r²SCAN_eV": -0.22}, {"from": "free SiH(NMe2)3's Si bonded to H and 3 N", "eV": {"r²SCAN": 1.54, "HSE06": 1.57, "PBEsol": 1.52}, "initial-state_part_in_r²SCAN_eV": 1.92, "final-state_part_in_r²SCAN_eV": -0.38}], "in_r²SCAN": {"bader_charge_without_and_with_the_hole_e": [2.22, 2.17], "species'_gain_of_bader_electrons_with_the_hole": 0.3, "moment_without_and_with_the_hole_muB": [0.29, 0.36], "correction_for_the_hole's_images_already_included_eV": 2.22}}, {"line": "N 1s", "atom": "N2", "which_is": "N in C2H7NSi, bonded to 2 C and Si", "atoms_like_it_with_itself": 1, "bond_lengths_ang": {"C": [1.47, 1.47], "Si": [1.75]}, "hydrogen_bonds": ["accepted from O, 1.65 Å from the H"], "height_over_the_clean_face's_outermost_heavy_atom_ang": 1.7, "binding_energy_eV": {"r²SCAN": 404.79, "HSE06": 404.84, "PBEsol": 404.95}, "shifts": [{"from": "free SiH(NMe2)3's N bonded to 2 C and Si", "eV": {"r²SCAN": 1.04, "HSE06": 1.05, "PBEsol": 1.04}, "initial-state_part_in_r²SCAN_eV": 1.7, "final-state_part_in_r²SCAN_eV": -0.66}], "in_r²SCAN": {"bader_charge_without_and_with_the_hole_e": [-1.53, -1.33], "species'_gain_of_bader_electrons_with_the_hole": 0.15, "correction_for_the_hole's_images_already_included_eV": 2.25}}, {"line": "C 1s", "atom": "C3", "which_is": "C in C2H7NSi, bonded to 3 H and N", "atoms_like_it_with_itself": 2, "bond_lengths_ang": {"H": [1.09, 1.09, 1.1], "N": [1.47]}, "height_over_the_clean_face's_outermost_heavy_atom_ang": 1.6, "binding_energy_eV": {"r²SCAN": 291.35, "HSE06": 291.38, "PBEsol": 291.3}, "shifts": [{"from": "free SiH(NMe2)3's C bonded to 3 H and N", "eV": {"r²SCAN": 0.22, "HSE06": 0.24, "PBEsol": 0.19}, "initial-state_part_in_r²SCAN_eV": 0.87, "final-state_part_in_r²SCAN_eV": -0.65}], "in_r²SCAN": {"bader_charge_without_and_with_the_hole_e": [0.3, -0.78], "species'_gain_of_bader_electrons_with_the_hole": 0.09, "range_of_the_like_atoms'_initial-state_shifts_from_this_one_eV": [0.0, 0.27], "correction_for_the_hole's_images_already_included_eV": 2.24}}, {"line": "O 1s", "atom": "O4", "which_is": "surface O bonded to Si, and to Si of the species", "atoms_like_it_with_itself": 1, "bond_lengths_ang": {"Si": [1.62], "species Si": [1.63]}, "height_over_the_clean_face's_outermost_heavy_atom_ang": 0.1, "binding_energy_eV": {"r²SCAN": 538.04, "HSE06": 537.99, "PBEsol": 538.06}, "shifts": [{"from": "the substrate's own line", "eV": {"r²SCAN": 0.07, "HSE06": 0.04, "PBEsol": 0.12}, "initial-state_part_in_r²SCAN_eV": 0.23, "final-state_part_in_r²SCAN_eV": -0.16}], "in_r²SCAN": {"bader_charge_without_and_with_the_hole_e": [-1.62, -0.92], "correction_for_the_hole's_images_already_included_eV": 2.11}}], "agreement_of_the_functionals": {"shifts_whose_sign_they_agree_on": 4, "shifts_whose_sign_they_disagree_on": 0, "other_shifts_within_0.1_eV_of_zero_in_one_or_more": 1, "their_mean_span": "0.07 eV, or 9% of the shifts' mean size"}, "clean_face's_top_atoms'_binding_energies_in_r²SCAN_eV": ["O bonded to H and Si, 0.3 Å deep: 538.52", "Si bonded to 4 O, 1.4 Å deep: 108.74", "O bonded to 2 Si, 1.3 Å deep: 538.13", "Si bonded to 4 O, 1.8 Å deep: 108.64", "O bonded to 2 Si, 1.9 Å deep: 538.04", "Si bonded to 4 O, 2.3 Å deep: 108.73", "O bonded to 2 Si, 2.9 Å deep: 537.98", "Si bonded to 4 O, 2.9 Å deep: 108.63"], "structure": {"about": "In Å, with z along the outward normal. The atoms with lines are numbered, and the rest of the species and the slab's nearest atoms follow.", "cell_ang": [[12.857, 0.0, 0.0], [-2.052, 12.692, 0.0], [0.0, 0.0, 22.0]], "atoms": ["Si1 0.00 0.00 0.00", "N2 -1.55 -0.80 0.10", "C3 -1.54 -2.27 0.01", "O4 0.56 -0.13 -1.52", "H 1.00 -0.66 0.89", "C -2.49 -0.32 1.12", "H -0.82 -2.60 -0.74", "H -2.53 -2.63 -0.28", "H -1.28 -2.72 0.97", "H -3.50 -0.65 0.87", "H -2.48 0.77 1.16", "H -2.24 -0.71 2.12", "Si 0.73 0.57 -2.97", "H -2.41 -0.43 -1.27", "O 0.90 -3.68 -1.85", "O 1.98 1.59 -2.91", "O 0.94 -0.59 -4.08", "O -0.62 1.38 -3.34", "O -3.06 -0.19 -2.01", "H 1.82 -3.52 -1.57", "O -2.27 -2.39 -3.38", "H -3.20 1.92 -1.65", "Si 0.67 -4.27 -3.34", "O -0.90 -4.56 -3.58", "O -3.42 -4.74 -2.90", "O 3.16 -1.73 -3.35", "Si -3.13 -1.02 -3.40", "O -3.35 2.88 -1.61"]}, "run_times": ["the ground state of a slab in VASP, in PBEsol and then r²SCAN and then HSE06, with its answer to a field (122 atoms): 1,789 s on 16 vCPUs (AMD EPYC).", "a core hole of a slab in VASP, in PBEsol and then r²SCAN and then HSE06, 4 runs (122 atoms): 1,055 to 1,858 s each on 16 vCPUs (AMD EPYC)."]}